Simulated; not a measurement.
{"formula": "Ni3Cu", "space_group": "P-6m2", "property": "magnetic moments under pressure", "method": {"name": "r²SCAN, from cells of slightly less and more volume with the shape and atoms relaxed, at 0 K", "program": "our DFT code", "known_error": "In our tests of r²SCAN on three strongly magnetic metals, the net moment's fall with pressure was within 12% of the measured one in two of them, but three times too small in YFe₂, and in 29 crystals whose d ln m/d ln V was 1 or more, another meta-GGA found no magnetic order in half, and typically differed by a factor of two in the rest."}, "notes": ["The remaining notes are on the crystal's structure and ground state.", "r²SCAN can give a metal moments that are too large, or that the real one lacks, and can choose the wrong order."], "caution": "The crystal's structure or ground state is in some doubt; see the notes after the results.", "structure": {"cell": {"a": 2.468, "c": 8.165}, "sites": [["Ni", "1a", 0, 0, 0], ["Ni", "2h", "1/3", "2/3", 0.2452], ["Cu", "1b", 0, 0, 0.5]], "relaxed_in": "r²SCAN", "starting_structure": "a calculated one from the Alexandria database"}, "values": {"log_moment_slope_with_log_volume": 1.44, "hydrostatic_bulk_modulus_GPa": 194}, "ground_state": {"method": "r²SCAN", "program": "our DFT code", "energy_above_hull_meV_per_atom": 48, "magnetic_order": "antiferromagnetic", "kind_of_order_is_decided_in_this_method": false}, "repeats": [{"of": "a calculation under pressure", "report": ["This is VASP's calculation of the response to pressure, in r²SCAN, after the crystal was relaxed again.", "Under pressure: with 2% less and more volume (steps of 0.02 in ln V), and the shape and atoms relaxed, in the same magnetic order, the pressure changes by +4.07 and −3.61 GPa, which is a bulk modulus of 192 GPa.", "The integral of the spin density's size, which is 0.63 μB per atom, changes by −2.84% when squeezed and by +3.39% when stretched, so d ln m/d ln V is 1.56.", "To allow for noise, this repeat takes a kink 1.5 times as large as a first run would. It may leave a strained cell's shape less fully relaxed."], "run_times": {"this_calculation": ["The learned potential PET-OMat, finite-difference Hessian to precondition DFT's relaxation, 4 runs (8 atoms): 11 to 12 s each on 4 vCPUs (AMD EPYC), summing to 45 s."]}}], "notes_on_the_results": {"notes": ["With 2% less and more volume (steps of 0.02 in ln V), and the shape and atoms relaxed, in the same magnetic order, the pressure changes by +4.10 and −3.65 GPa, which is a bulk modulus of 194 GPa. Each 1% of volume changes a by 0.33% and c by 0.33%.", "The integral of the spin density's size, which is 0.62 μB per atom, changes by −2.63% when squeezed and by +3.15% when stretched, so d ln m/d ln V is 1.44.", "The remaining notes are on the crystal's structure and ground state.", "Another structure of this formula, one from Alexandria in space group R-3m, lies 22 meV per atom below the crystal.", "The magnetic order is undecided, since the lowest states are too close to rank with confidence."]}, "run_times": {"this_property": ["Our DFT code, r²SCAN relaxation in a fixed cell, 5 runs (8 atoms, 1,200 k-points, spin-polarised): from 22 s (1 step) to 1.7 min (3 steps) on 16 vCPUs (AMD EPYC), summing to 3.6 min."]}}